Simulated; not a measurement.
{"step": "Al(CH3)2Cl* + TiCl4* → Al(CH3)2Cl2* + TiCl3*", "face": "Al₃Ti(110)", "about": "Part of a network of reactions for the thermal atomic layer deposition of Al3Ti on itself. The slab was cut from the crystal at rev-vdW-DF2's lattice (a = 3.833, c = 8.610 Å), and is 8.1 Å thick, with its lowest 57% of atoms held and Al outermost. In rev-vdW-DF2 it had the lowest surface energy of 23 endings of 9 low-index faces that aren't polar, each in its smallest cell, at chemical potentials midway between those of the film's equilibria with its two neighbouring solids. In rev-vdW-DF2's tests of this slab with Cl, CO and an adatom, a finer k-mesh than the energies' moved an energy of adsorption by up to 0.03 eV (1.9%), a wider cell (where the site was the same) by 0.007 eV (0.5%), and more held layers by 0.07 eV (4.5%), where the percentages are of those energies' mean size.", "method": "Plane-wave PAW DFT in our DFT code. rev-vdW-DF2 made the structures and vibrations, from starts that learned potentials proposed, and r²SCAN+rVV10, optB88-vdW and RPBE are single points on those structures. optB88-vdW is close kin to rev-vdW-DF2, so their agreement shows little, and RPBE has no dispersion, so it binds large fragments too weakly. A star marks what is adsorbed. Each fragment is alone in its cell on a clean face, where a film that grows is crowded and rough. Energies are electronic, with no zero-point energy unless they say so. The slab is Al66Ti18, with its lowest 48 atoms held, in a cell of 1.40 nm² by 25 Å, with a dipole correction. Its k-mesh is 2×2 shifted for structures and 3×3 shifted for energies, which are extrapolated from a Gaussian smearing of 0.2 eV. Each energy had a search for lower electronic states. rev-vdW-DF2's also tested for a magnet, and the other methods have spin only where it found one. Wavenumbers are with the slab held still, so by the reduced mass the stretch of a bond to one of its atoms is too low, by up to about half where that atom is much the lighter. Reactants and products are each at their lowest found, and apart, from runs that aren't among those timed here. For a metal complex that any cycle doses, a whole silane, H2, O2, O3 and N2O, that is only among the forms in which it lands from the gas. Atoms count as bonded within 1.22 times the sum of their covalent radii plus 0.1 Å, and hollows of different stacking aren't told apart.", "search": "The learned potential PET-MAD began 18 scans and 40 guesses with the bonds half made, and refined the lowest, which it also tried at 24 other places. Another learned potential climbed from 32 copies of the lowest tops. DFT tried 3 of the lowest paths, and a lower one may exist. Moves between sites and conformers are taken to be faster than the step. One calculator jumped between all these structures, which is the likely cause of any warning on its trajectory's energy.", "known_errors": ["Against 15 barriers of small molecules on Ru, Rh, Ir and NiAl, derived from measurements (three are those of functionals that match molecular beams, one of them RPBE), the mean absolute error was 0.41 eV (46% of the mean size) in rev-vdW-DF2, 0.50 (55%) in r²SCAN+rVV10, 0.35 (39%) in optB88-vdW and 0.16 (18%) in RPBE. On average rev-vdW-DF2 put the 7 from the gas 0.56 eV (77%) too low, the 5 splittings on the surface 0.29 eV (31%) too low and the 3 recombinations 0.28 eV (22%) too high. In rev-vdW-DF2, 29 differences between them of over 0.2 eV (0.87 on average) were 58% off, and 86% had the right sign. So rev-vdW-DF2 missed our pass mark (0.2 eV and 25%, with differences under 50% off and 85% right in sign). RPBE met it. Trends between faces are barely tested. No measured case had a halogen, a precursor or a large ligand, or was on Mo or a silicide.", "In all 26 whole reactions that were checked against tabulated enthalpies (of metal halides, carbonyls and RuO₄), all four methods put the way from the gaseous precursor to the film too far uphill, by a mean 1.6 to 1.9 eV a molecule (47% to 57% of the mean size). Their spread doesn't show this error, and how it's shared among the steps is unknown.", "A random 162 steps were searched again on PET-MAD alone, about three times as hard and from another seed. In rev-vdW-DF2 its top was over 0.1 eV lower (about 14% of a typical barrier) in 24, and that much higher in 11. Only 10 of the lower ones were converged saddles that lead to the products, and those were at most 0.5 eV lower.", "As a test of the program alone, VASP made r²SCAN+rVV10 single points on the same structures for 1099 steps of smaller fragments without spin. Its barriers differed from our DFT code's by a mean 0.004 eV (0.6% of their mean size), and by at most 0.03."], "outcome": "The top is a saddle that was converged on DFT's forces, with a negative curvature along its mode. DFT relaxations from its two sides gave the structures before and after it. Those could stop at 0.05 eV/Å, so either may be a shelf and no true minimum.", "top_above_the_reactants_eV": {"r²SCAN+rVV10": 1.16, "optB88-vdW": 0.99, "RPBE": 1.28}, "reaction_energy_eV": {"rev-vdW-DF2": 0.28, "r²SCAN+rVV10": 0.19, "optB88-vdW": 0.15, "RPBE": -0.14, "range": "0.42 eV, 221% of their mean size (0.13 eV without RPBE)", "signs": "differ, but only by RPBE's"}, "rates": {"about": "By transition-state theory, at kT/h over the highest in free energy of the top and the two sides, with no tunnelling, diffusion or count of equivalent paths. Where two fragments meet, a constant is per site, and is to be multiplied by both coverages. The adsorbate's atoms vibrate harmonically on a rigid slab, with imaginary modes and those under 50 cm⁻¹ raised to that, which understates the entropy of what is loosely bound.", "°C": [200, 300, 400], "forward": {"rev-vdW-DF2_zero_point_change_to_the_top_eV": 0.03, "rev-vdW-DF2_prefactor_over_the_top_at_300_°C_per_s": "1.9e+12", "log10_rate_constant_per_s": {"rev-vdW-DF2": [0.5, 2.5, 4.0], "r²SCAN+rVV10": [-0.4, 1.8, 3.4], "optB88-vdW": [1.5, 3.4, 4.7], "RPBE": [-1.6, 0.8, 2.5], "range": [3.1, 2.6, 2.2], "range_without_RPBE": [1.9, 1.6, 1.3]}}, "backward": {"rev-vdW-DF2_zero_point_change_to_the_top_eV": 0.01, "rev-vdW-DF2_prefactor_over_the_top_at_300_°C_per_s": "2.1e+11", "log10_rate_constant_per_s": {"rev-vdW-DF2": [2.6, 4.1, 5.2], "r²SCAN+rVV10": [0.8, 2.6, 3.9], "optB88-vdW": [2.3, 3.8, 4.9], "RPBE": [-3.9, -1.3, 0.6], "range": [6.5, 5.4, 4.6], "range_without_RPBE": [1.8, 1.5, 1.3]}}}, "in_rev-vdW-DF2": {"apart": {"Al(CH3)2Cl*": "Al to 4 Al and 1 Ti; Cl to 2 Al", "TiCl4*": "Ti to 4 Al and 1 Ti; Cl to 1 Al (×4)", "Al(CH3)2Cl2*": "Cl to 1 Al (×2)", "TiCl3*": "Ti to 4 Al and 1 Ti; Cl to 1 Al (×3)"}, "along_the_path": {"before": {"eV_against_the_top_on_the_structures_mesh": -0.63, "parting_Ti11–Cl14_Å": 2.43, "forming_Al1–Cl14_Å": 5.12, "bonded": "Al to 1 Al; Cl to 1 Al (×5); Ti to 4 Al and 1 Ti"}, "top": {"eV_against_the_top_on_the_structures_mesh": 0.0, "parting_Ti11–Cl14_Å": 4.22, "forming_Al1–Cl14_Å": 3.02, "bonded": "Cl to 1 Al (×5); Ti to 4 Al and 1 Ti"}, "after": {"eV_against_the_top_on_the_structures_mesh": -0.61, "parting_Ti11–Cl14_Å": 4.31, "forming_Al1–Cl14_Å": 2.34, "bonded": "Cl to 1 Al (×5); Ti to 4 Al and 1 Ti"}}, "at_the_top": {"bonds_to_the_slab_Å": {"Cl10–Al(s)": [2.36], "Ti11–Ti(s)": [2.65], "Ti11–Al(s)": [2.92, 2.92, 2.97, 3.01], "Cl12–Al(s)": [2.39], "Cl13–Al(s)": [2.44], "Cl14–Al(s)": [2.24], "Cl15–Al(s)": [2.43]}, "own_bonds_Å": {"Al1–C2": 1.96, "Al1–C6": 1.96, "Al1–Cl10": 2.39, "Ti11–Cl12": 2.37, "Ti11–Cl13": 2.37, "Ti11–Cl15": 2.32}, "bader_charge_e": -2.11, "bader_charges_e": {"Al1": 2.02, "C2": -0.69, "C6": -0.71, "Cl10": -0.88, "Ti11": 1.18, "Cl12": -0.72, "Cl13": -0.73, "Cl14": -0.84, "Cl15": -0.72}, "work_function_eV": {"clean": 4.3, "with_it": 4.71}, "d_band_centre_of_the_bonded_atoms_when_clean_eV": 1.23, "largest_move_of_a_slab_atom_Å": 0.18, "wavenumbers_cm-1": "41i 41 43 54 62 74 85 86 104 111 124 128 144 148 155 163 176 191 195 206 218 236 246 266 301 309 362 554 577 644 675 689 712 1144 1168 1384 1394 1397 1408 2914 2915 2989 3008 3033 3049", "structure_Å": "Al1 0.00 0.00 2.61; C2 1.10 -0.48 4.16; H3 1.60 -1.46 4.09; H4 0.36 -0.55 4.98; H5 1.85 0.28 4.43; C6 -1.50 1.26 2.82; H7 -1.15 2.30 2.83; H8 -1.97 1.05 3.79; H9 -2.27 1.14 2.05; Cl10 -1.06 -2.13 2.38; Ti11 5.30 0.60 1.41; Cl12 6.75 -1.01 2.37; Cl13 6.11 2.58 2.41; Cl14 1.66 2.52 2.37; Cl15 3.54 -0.68 2.22; Al(s) -1.43 -1.63 0.10; Ti(s) 5.34 0.62 -1.24; Al(s) 6.72 2.83 0.05; Al(s) 3.94 -1.56 -0.01; Al(s) 3.96 2.81 -0.13; Al(s) 6.70 -1.58 0.05; Al(s) 1.26 2.75 0.18"}}, "doubts": ["Some of these results are doubtful; see the notes after them."], "notes_on_the_results": {"doubts": ["TiCl3* has a moment in r²SCAN+rVV10 that differs from rev-vdW-DF2's by over 2 μB, so that energy may include the slab's own magnetism."]}, "run_times": ["a search for a fragment's poses with the learned potential PET-MAD (94 atoms): 1,115 s on 16 vCPUs (Intel Xeon).", "a search for a step's saddles with the learned potential PET-MAD (99 atoms): 2,251 s on 16 vCPUs (AMD EPYC).", "rev-vdW-DF2 search for a saddle and its ends in our DFT code, with the learned potential PET-MAD choosing the steps, 2 runs (99 atoms): 547 to 8,759 s each on 16 vCPUs (AMD EPYC, Intel Xeon).", "rev-vdW-DF2 relaxation of a slab in our DFT code (84 atoms): 22 s on 16 vCPUs (AMD EPYC).", "rev-vdW-DF2 single point on a slab in our DFT code, with a search for lower electronic states, 3 runs (84 to 99 atoms): 16 to 228 s each on 16 vCPUs (AMD EPYC).", "r²SCAN+rVV10 single point on a slab in our DFT code, with a search for lower electronic states, 2 runs (84 to 99 atoms): 87 to 161 s each on 16 vCPUs (AMD EPYC).", "optB88-vdW single point on a slab in our DFT code, with a search for lower electronic states, 2 runs (84 to 99 atoms): 23 to 50 s each on 16 vCPUs (AMD EPYC).", "RPBE single point on a slab in our DFT code, with a search for lower electronic states, 2 runs (84 to 99 atoms): 21 to 83 s each on 16 vCPUs (AMD EPYC).", "searches for saddles and their ends with a learned potential, and not DFT (99 atoms): 12 s on one shared H100.", "rev-vdW-DF2 force constants of an adsorbate by finite differences in our DFT code, 3 runs (99 atoms): 585 to 696 s each on 16 vCPUs (AMD EPYC)."]}